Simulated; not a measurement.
{"formula": "Y3Au2Zn2Si4", "space_group": "Immm", "property": "Bader charges", "method": {"name": "r²SCAN, with Bader's analysis of the density", "program": "our DFT code", "known_error": "In our tests on over 100 crystals, our DFT code's and VASP's mean charges of an element differed by 0.01 e in the median, and by about 0.3 e at most, in perchlorates, where our DFT code's match a calculation with all the electrons."}, "notes": ["Sites are numbered by element in the order of the structure's list, and are given only where an element's atoms differ by 0.05 e or more.", "A Bader charge is not an oxidation state: in a salt it's usually smaller, and in an alloy it also counts how the atoms share the space.", "Our own script averages the atoms' charges, and gives any maximum of the density on a bond between two like atoms of a non-metal or metalloid to those atoms.", "Electrons between the atoms, as in an electride, count as an atom's unless the density has a maximum there.", "The values leave out spin–orbit coupling."], "structure": {"cell": {"a": 4.136, "b": 4.142, "c": 24.41}, "sites": [["Y", "2a", 0, 0, 0], ["Y", "4j", 0.5, 0, 0.3557], ["Au", "4i", 0, 0, 0.2516], ["Zn", "4j", 0.5, 0, 0.0939], ["Si", "4i", 0, 0, 0.4523], ["Si", "4j", 0.5, 0, 0.1889]], "relaxed_in": "r²SCAN", "starting_structure": "a calculated one from the Open Quantum Materials Database"}, "values": {"mean_charges_e": {"Y": 1.69, "Au": -0.91, "Zn": -0.63, "Si": -0.5}, "charges_of_unlike_sites_e": {"Si1": -0.96, "Si2": -0.05}, "mean_basin_volumes_Å3": {"Y": 16.1, "Au": 21.2, "Zn": 19.3, "Si": 19.9}}, "ground_state": {"method": "r²SCAN", "program": "our DFT code", "energy_above_hull_meV_per_atom": 70, "magnetic_order": "none"}, "run_times": {"this_property": ["Our DFT code, r²SCAN single point with Bader charges (11 atoms, 400 k-points): 49 s on 4 vCPUs (Intel Xeon)."]}}